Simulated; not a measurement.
{"formula": "K2C3O3N3H", "space_group": "Cmcm", "property": "band gap under pressure", "method": {"name": "r²SCAN, from cells of slightly less and more volume with the shape and atoms relaxed, at 0 K", "program": "dft", "known_error": "In our tests of r²SCAN on nine mostly stiff crystals without moments, the gap's dE/d ln V was on average 1.0 eV from the measured one and its dE/dP 7 meV per GPa, though a soft crystal's error per GPa can be many times that."}, "notes": ["The remaining notes are on the crystal's structure and ground state.", "The gap in r²SCAN is typically 20 to 30% too narrow, by our tests."], "values": {"gap_slope_with_pressure_meV_per_GPa": -36.5, "gap_slope_with_log_volume_eV": 1.08, "least_direct_gap_slope_with_log_volume_eV": 1.11, "hydrostatic_bulk_modulus_GPa": 29.6}, "structure": {"cell": {"a": 13.087, "b": 6.631, "c": 6.84}, "sites": [["K", "8e", 0.177, 0, 0], ["C", "4c", 0, 0.2455, 0.25], ["C", "8g", 0.0926, 0.5415, 0.25], ["O", "4c", 0, 0.0535, 0.25], ["O", "8g", 0.1726, 0.6467, 0.25], ["N", "4c", 0, 0.6402, 0.25], ["N", "8g", 0.0926, 0.3396, 0.25], ["H", "4c", 0, 0.794, 0.25]], "relaxed_in": "r²SCAN", "starting_structure": "a measured one from the Crystallography Open Database"}, "ground_state": {"method": "r²SCAN", "program": "dft", "energy_above_hull_meV_per_atom": 0, "band_gap_eV": 4.94, "magnetic_order": "none"}, "notes_on_the_results": {"notes": ["With 2% less and more volume (steps of 0.02 in ln V), and the shape and atoms relaxed, the pressure changes by +0.62 and −0.56 GPa, which is a bulk modulus of 29.6 GPa. Each 1% of volume changes a by 0.19%, b by 0.15% and c by 0.65%.", "The r²SCAN gap changes by −22 meV when squeezed and by +22 meV when stretched, so dE/d ln V is 1.08 eV and dE/dP is −36.5 meV per GPa.", "The least direct gap changes by −22 meV when squeezed and by +22 meV when stretched, so its dE/d ln V is 1.11 eV and its dE/dP is −37.4 meV per GPa."]}, "run_times": {"this_property": ["r²SCAN relaxation in a fixed cell, 6 runs (24 atoms, 144 k-points): from 13 s (2 steps) to 22 s (6 steps) on 16 vCPUs (AMD EPYC), summing to 1.8 min.", "r²SCAN single point with band energies, 3 runs (24 atoms, 36 k-points): from 9 s to 10 s (both of those: bands at 43 k-points) on 16 vCPUs (AMD EPYC), summing to 28 s.", "Together these used 36 vCPU-minutes."]}}